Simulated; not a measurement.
{"formula": "MgO", "space_group": "Fm-3m", "property": "point defect", "of": {"defect": "Al on Mg's site"}, "method": {"name": "r²SCAN supercell at one k-point, searched from several starting structures in PBEsol, corrected for its size, and set against HSE06's band edges, with the energies of the states that are stable or nearly so from a larger supercell of 160 atoms", "program": "VASP 6.6.1, with our DFT code for the band edges and the permittivity, and pydefect 0.10.1 for the correction", "known_error": "Twenty donors' levels were 0.15 eV from measured ones on average, but the seven deeper than 0.1 eV were 0.4 off and the worst 1.4; formation energies were 0.5 eV off for Schottky and Frenkel pairs, nearly all in halides, and a like calculation of neutral oxygen vacancies was 0.8 eV off; those tests had no larger supercell."}, "notes": ["Charges from +1 to −1 were calculated, in a supercell of 78 atoms whose images lie 9.9 Å apart. There, at one mean-value k-point, away from Γ, VASP relaxed seven defect structures with PBEsol, and then, with r²SCAN, the best at each charge that the defect held. A relaxation stops, often at its first step in the second functional, once it is predicted to gain under 4 meV more in the first or 8 meV in the second, and that gain is counted. One that runs out of steps may have up to 50 meV left. The size correction (after Kumagai and Oba) uses a static permittivity of 9.8.", "A DX centre isn't ruled out, since the search has missed that deep state of charge −1 in other such donors. Only the nearest neighbours are listed, so longer bonds may be left out. HSE06 often makes so wide a gap too narrow, by a few tenths of an eV or, in the widest, by over 2 eV, so levels may lie further from one edge or both than is given, and one just inside the true gap may be missed. The edges' error also passes into the formation energies of charged states, and of those with a shallow or localised carrier.", "The remaining notes are on the crystal's structure and ground state.", "The gap in r²SCAN is typically 20 to 30% too narrow, by our tests."], "caution": "The crystal's structure or ground state is in some doubt; see the notes after the results.", "structure": {"cell": {"a": 4.204}, "sites": [["Mg", "4a", 0, 0, 0], ["O", "4b", 0.5, 0.5, 0.5]], "relaxed_in": "r²SCAN", "starting_structure": "a measured one from the Crystallography Open Database"}, "values": {"host_band_gap_eV": 6.54, "stable_charges": [1, 0], "further_charges_may_be_stable": true, "transition_levels": [{"charges": "+1/0", "above_valence_band_eV": 6.49, "below_conduction_band_eV": 0.05, "kind": "shallow donor"}], "formation_energy_with_fermi_level_at_valence_band_top_eV": {"+1": -3.99, "0": 2.5}, "formation_energy_with_fermi_level_in_mid_gap_eV": -0.72, "growth_for_these_energies": {"favours_the_defect": "most", "chemical_potentials_from_elements_at_0_K_eV": {"Al": 0.0, "Mg": -0.33}, "in_equilibrium_with": ["elemental Al", "solid MgAl₂O₄ from the Materials Project"]}}, "ground_state": {"method": "r²SCAN", "program": "our DFT code", "energy_above_hull_meV_per_atom": 0, "magnetic_order": "none"}, "notes_on_the_results": {"notes": ["Aligned by the mean electrostatic potential, HSE06's valence-band top lies 0.84 eV below r²SCAN's, and its conduction-band bottom 0.04 eV above r²SCAN's, whose gap is 5.66 eV with the supercell's settings. Unless it is said below, a deep level stays put while those edges move, so its depth changes by that edge's shift.", "With r²SCAN, VASP also relaxed the states that are stable or nearly so in a larger supercell, of 160 atoms whose images lie 12.6 Å apart, and corrected them likewise. That changed their energies by −0.02 eV at +1. The results include those changes, while the structures and any other state's energy are the first cell's. Counting from the valence-band top, the first cell alone gave (+1/0) shallow, about 0.053 eV from the conduction-band bottom by a hydrogen-like model.", "The level (+1/0) is shallow: no deeper state of its electron was found by a search that began in PBEsol, and a hydrogen-like model with a calculated band mass of 0.37 free-electron masses binds it by roughly 0.053 eV.", "At a charge of +1, it has 6 O at 1.98 Å, where Mg had 6 O at 2.10 Å.", "O₂ is taken as no richer than at 1000 K and 1 bar, and all else is at 0 K. With the Fermi level less than 3.99 eV above the valence-band top its energy is below zero, so it would form until it had pushed the Fermi level back.", "The remaining notes are on the crystal's structure and ground state.", "Learned potentials relaxed some other structures of this formula and put them higher, and DFT didn't calculate them, so one may still be lower."]}, "run_times": {"this_property": ["Our DFT code, r²SCAN single point (2 atoms, 8×8×8 k-mesh): 4 s on 4 vCPUs (Intel Xeon).", "Our DFT code, HSE06 single point (2 atoms, 7×7×7 k-mesh): 2 s on 16 vCPUs (Intel Xeon).", "Our DFT code, r²SCAN single point with band energies (2 atoms, 10×10×10 k-mesh, bands at 4 k-points): 6 s on 4 vCPUs (Intel Xeon).", "Our DFT code, r²SCAN DFPT Γ-point phonons, permittivity and Born charges with their ground state (2 atoms, 8×8×8 k-mesh, 8×8×8 k-mesh for the density and further k-points of its own for the field's response): 7 s on 4 vCPUs (Intel Xeon).", "pydefect, finite-size charge corrections, 10 runs: 2 to 3 s each on 4 vCPUs, summing to 28 s.", "Its runs, timed or not, include those on the perfect crystal, and any on an element, but not those behind its hull of competing phases."]}}